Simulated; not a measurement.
{"formula": "NiPdAu2", "space_group": "P4/mmm", "property": "orbital make-up of the electronic states", "method": {"name": "r²SCAN, with Löwdin's projections of the states", "program": "our DFT code", "known_error": "In our tests on 61 crystals, our DFT code and VASP agreed within 0.05 eV on a centre and 1 point on a share nine times in ten, but another choice of orbitals often changes a share by 10 to 60% of itself, and typically moves a centre by 0.1 eV, or by 0.3 for an early metal's d and 0.7 for a metal's p."}, "notes": ["Our DFT code projects the states on free atoms' orbitals, made orthogonal by Löwdin's method, and our own script averages over energy, so counts and shares are approximate.", "A shell's centre is the mean energy of the middle 80% of its filled states, over all its element's atoms, and its marks are the means around their 10% and 90% points. Its count includes its share of the bonds, so a formally empty shell has one too.", "Energies are from the Fermi level, and states are counted down to −12 eV. A shell may have gaps between its marks, so its centre is a mean and needn't be a level. Weight in a distant band can pull a mark far out, and the centre too.", "Densities of states are of both spins, and are converged to about 5%, except beside narrow peaks and in dips. Those at the Fermi level are averaged over about 0.1 eV, so beside a steep edge they take in its tail.", "The rest of the states lies in shells that aren't named, such as most elements' outer s, or in no orbital, as between the atoms. Most metals' empty p shells aren't projected on, so their neighbours' counts and shares take in part of that weight.", "These states are calculated without spin–orbit coupling, which would split Au 5d.", "The remaining notes are on the crystal's structure and ground state.", "r²SCAN can give a metal moments that are too large, or that the real one lacks, and can choose the wrong order."], "values": {"filled_shells": {"Ni 3d": {"electrons_per_atom": 8.8, "centre_eV": -1.45, "lower_mark_eV": -3.9, "upper_mark_eV": -0.4}, "Pd 4d": {"electrons_per_atom": 9.4, "centre_eV": -2.08, "lower_mark_eV": -4.8, "upper_mark_eV": -0.7}, "Au 5d": {"electrons_per_atom": 9.7, "centre_eV": -4.38, "lower_mark_eV": -6.0, "upper_mark_eV": -1.7}}, "states_at_the_fermi_level_per_eV_per_atom": 0.69, "mean_states_per_eV_per_atom_in_ranges_from_the_fermi_level": {"−1.5 to 0 eV": 1.81, "−0.3 to 0 eV": 1.02, "0 to 0.3 eV": 0.5, "0 to 1.5 eV": 0.36}, "shares_at_the_fermi_level_percent": {"Ni 3d": 48, "Pd 4d": 23, "Au 5d": 14, "the rest": 15}, "states_at_the_fermi_level_per_eV_per_atom_of_its_element": {"Ni 3d": 1.33, "Pd 4d": 0.63, "Au 5d": 0.19}}, "structure": {"cell": {"a": 2.9, "c": 7.204}, "sites": [["Ni", "1a", 0, 0, 0], ["Pd", "1b", 0, 0, 0.5], ["Au", "2h", 0.5, 0.5, 0.231]], "relaxed_in": "r²SCAN", "starting_structure": "a calculated one from the Alexandria database"}, "ground_state": {"method": "r²SCAN", "program": "our DFT code", "energy_above_hull_meV_per_atom": 85, "magnetic_order": "antiferromagnetic"}, "notes_on_the_results": {"notes": ["Within 1.5 eV of the Fermi level the density of states, per eV and atom and averaged over about 0.1 eV, is highest (2.60) at the lower end of that range. Within 1.5 eV of the Fermi level it is lowest (0.28) at +1.25 eV."]}, "run_times": {"this_property": ["Our DFT code, r²SCAN single point with density of states (8 atoms, 588 k-points, 3,312-point k-mesh for the density of states, spin-polarised): 68 s on 16 vCPUs (AMD EPYC)."]}}